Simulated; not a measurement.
{"formula": "SrCa(CO3)2", "space_group": "Pmc2_1", "property": "surface energy and band edges", "of": {"face": "(0 0 1)", "terminations": ["CaO2, with C at 0.19 Å beneath it as cut", "O, with C at 0.64 Å beneath it as cut"]}, "method": {"name": "r²SCAN on a slab", "program": "dft"}, "notes": ["The cut breaks 8.9 Sr–O (2.56 to 2.66 Å) and 6.0 Ca–O (2.40 Å) bonds per nm², for the two new faces together.", "The slab's two sides differ, so its energy and stress are their means, and any pair of numbers is in the order of the terminations.", "The slab is bare and stoichiometric. A learned potential (PET-OMat) chose its cut.", "The remaining notes are on the crystal's structure and ground state.", "The gap in r²SCAN is typically 20 to 30% too narrow, by our tests."], "caution": "Some of these results are doubtful; see the notes after them.", "values": {"mean_surface_energy_J_per_m2": null, "ionisation_energy_eV": null, "electron_affinity_eV": null}, "structure": {"cell": {"a": 5.246, "b": 6.393, "c": 7.343}, "sites": [["Sr", "2a", 0, 0.1115, 0], ["Ca", "2b", 0.5, 0.4823, 0.2947], ["C", "2a", 0, 0.4139, 0.5835], ["C", "2b", 0.5, 0.0383, 0.3222], ["O", "2a", 0, 0.2436, 0.6702], ["O", "2b", 0.5, 0.1504, 0.881], ["O", "4c", 0.211, 0.4923, 0.041], ["O", "4c", 0.2884, 0.1372, 0.2967]], "relaxed_in": "r²SCAN", "starting_structure": "a calculated one from the Materials Project", "slab": {"atoms": 60, "thickness_A": 22.0, "surface_cell": {"a": 5.25, "b": 6.39, "gamma": 90.0}}}, "ground_state": {"method": "r²SCAN", "program": "dft", "energy_above_hull_meV_per_atom": 3, "magnetic_order": "none"}, "notes_on_the_results": {"notes": ["As cut, the slab has an electric field inside, from a polar cut or from charge that passes between its sides, and it wasn't relaxed. Another termination of this face needn't have one. Such a field tilts a slab's levels, and makes its energy depend on its thickness. So its figures are unreliable, and none is given as a value."], "on_the_method": {"known_error": "None applies, since it gives no value."}}, "run_times": {"this_property": ["The learned potential PET-OMat, first guess at the structure, which DFT may not use (20 atoms): 13 s on 4 vCPUs (AMD EPYC).", "The learned potential PET-OMat, screening and relaxations of candidate slabs, 5 runs (at most 128 atoms): from 2.4 min (1 face) to 12 min (12 faces) on 16 vCPUs, summing to 30 min.", "r²SCAN single point, 15 runs: from 19 s (40 atoms, 12 k-points, cell with vacuum) to 6.5 min (100 atoms, 54 k-points, cell with vacuum) on 16 vCPUs (AMD EPYC), summing to 23 min.", "r²SCAN single point, 7 runs: from 20 s (20 atoms, 48 k-points) to 42 s (40 atoms, 4 k-points, cell with vacuum) on 4 vCPUs (AMD EPYC), summing to 3.3 min.", "r²SCAN relaxation in a fixed cell, 4 runs (cell with vacuum): from 29 s (40 atoms, 12 k-points, 7 steps) to 49 s (60 atoms, 12 k-points, 7 steps) on 16 vCPUs (AMD EPYC), summing to 2.5 min.", "r²SCAN single point with band energies, 2 runs (60 atoms, 12 k-points, cell with vacuum): 76 s (bands at 16 k-points) and 98 s (bands at 22 k-points) on 16 vCPUs (AMD EPYC).", "r²SCAN single point with band energies, 2 runs (20 atoms, bands at 1 k-point): 13 s (24 k-points) and 19 s (36 k-points) on 4 vCPUs (AMD EPYC).", "HSE06 single point with band energies (20 atoms, 24 k-points, bands at 2 k-points): 20 s on 16 vCPUs (AMD EPYC).", "HSE06 single point, 2 runs (40 atoms, cell with vacuum): 4.9 min (4 k-points) and 5.4 min (6 k-points) on 16 vCPUs (AMD EPYC).", "Together these used 19 vCPU-hours.", "These runs were for 5 cuts of its faces together."]}}